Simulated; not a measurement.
{"formula": "CsCaBiF6", "space_group": "Imma", "property": "relaxed structure and formation energy", "method": {"name": "r²SCAN", "program": "dft", "known_error": "On oxides and halides in our tests, it missed measured formation enthalpies by 0.07 eV per atom and volumes by 1% on average. Its competing phases and elements may have used any of our builds. Put on one zero, their energies agreed within 0.13 meV per atom in nine of ten, but about one magnetic run in fifty ended in another state."}, "notes": ["A learned potential took the relaxation's first steps, and DFT finished it. No distortion of lower symmetry was looked for, except any that an order of spins or orbitals brings, so the crystal may be unstable against one.", "The values with spin–orbit coupling rest on a further run, with no atom moved. All the others leave it out. In our tests on four compounds of Pb, formation energies lay 0.12 eV per atom below measured enthalpies on average without the coupling, and 0.03 below with it.", "The hull is built from a list of measured and predicted phases of these elements, in the same method. Most of those were relaxed by a learned potential and then loosely by DFT, which in a few left the potential's cell as it was.", "Without spin–orbit coupling, which lowers free atoms of Tl, Pb, Bi and Po, the cohesive energy is too high.", "A label such as F1 counts that element's sites, in the structure's order.", "The formation energy is relative to bcc Cs, fcc Ca, rhombohedral Bi and F₂ molecules.", "Our list of phases has no other structure of this formula, so none was compared.", "Without spin–orbit coupling, the gap in r²SCAN of a compound of Pb, Bi or Po can be far wider than the real one, as it is in PbTe and Bi₂Te₃.", "With spin–orbit coupling a gap in r²SCAN is usually too narrow, so it needn't be nearer the real one than the gap without."], "structure": {"cell": {"a": 8.182, "b": 8.47, "c": 11.961}, "sites": [["Cs", "4e", 0, 0.25, 0.5513], ["Ca", "4c", 0.25, 0.25, 0.25], ["Bi", "4a", 0, 0, 0], ["F", "4e", 0, 0.25, 0.3118], ["F", "4e", 0, 0.25, 0.9262], ["F", "16j", 0.2073, 0.0669, 0.1143]], "relaxed_in": "r²SCAN", "before_relaxation": {"source": "a calculated one from the Alexandria database", "space_group": "Imma", "cell": {"a": 8.269, "b": 8.585, "c": 12.009}, "sites": [["Cs", "4e", 0, 0.25, 0.5594], ["Ca", "4c", 0.25, 0.25, 0.25], ["Bi", "4a", 0, 0, 0], ["F", "4e", 0, 0.25, 0.3157], ["F", "4e", 0, 0.25, 0.9281], ["F", "16j", 0.2048, 0.0634, 0.1169]]}}, "values": {"formation_energy_eV_per_atom": -3.165, "energy_above_hull_meV_per_atom": 95, "cohesive_energy_eV_per_atom": 4.31, "band_gap_eV": 4.7, "gap_is_direct": true, "least_direct_gap_eV": 4.7, "density_g_per_cm3": 3.97, "volume_Å3_per_atom": 23.03, "magnetic_order": "none", "formation_energy_with_spin_orbit_eV_per_atom": -3.099, "band_gap_with_spin_orbit_eV": 3.89, "least_direct_gap_with_spin_orbit_eV": 3.89, "dimensions_of_bonding": 3, "is_polar": false, "nearest_neighbours_Å": {"Ca–F": 2.18, "Bi–F": 2.25, "Cs–F": 2.86}, "neighbours": {"Cs": "9 F (1 at 2.86, 4 at 3.47 and 4 at 3.68 Å) [2 more F at 4.10 Å]", "Ca": "6 F (2 at 2.18 and 4 at 2.27 Å) [CaF₆ octahedron, angles 84 to 96°]", "Bi": "6 F (4 at 2.25 and 2 at 2.29 Å) [BiF₆ octahedron, angles 82 to 98°]", "F1": "2 Ca at 2.18 Å (140° apart) and 1 Cs at 2.86 Å", "F2": "2 Bi at 2.29 Å (135° apart)", "F3": "1 Bi at 2.25 Å, 1 Ca at 2.27 Å and 2 Cs at 3.47 and 3.68 Å"}, "lowest_mixture_of_other_formulas": [{"formula": "CsBiF4", "space_group": "P2_1/c", "share_of_atoms": 0.667, "formation_energy_eV_per_atom": -2.768, "structure_is_by_analogy": true}, {"formula": "CaF2", "space_group": "Fm-3m", "share_of_atoms": 0.333, "formation_energy_eV_per_atom": -4.245, "structure_is_from": "the Materials Project"}], "energy_above_that_mixture_meV_per_atom": 95}, "notes_on_the_results": {"notes": ["Through its 6 F, Ca shares corners with 2 Ca (Ca–F–Ca 140°) and 4 Bi. Through its 6 F, Bi shares corners with 4 Ca and 2 Bi (Bi–F–Bi 135°). That count leaves out Cs.", "No moments survive from a start with parallel spins.", "The band gap is direct, at the zone-boundary point k = (0, 0, 1). Here k is in the reciprocal axes of the conventional cell."]}, "run_times": {"relaxation_and_ground_state": ["The learned potential PET-MAD, first guess at the structure, which DFT may not use (18 atoms): 14 s on 4 vCPUs (AMD EPYC).", "r²SCAN single point, 3 runs (18 atoms): from 9 s (16 k-points) to 28 s (5×5×5 k-mesh) on 4 vCPUs (Intel Xeon), summing to 60 s.", "r²SCAN relaxation (18 atoms, 3×3×3 k-mesh, 5 steps): 9 s on 16 vCPUs (Intel Xeon).", "r²SCAN single point with band energies (18 atoms, 3×3×3 k-mesh, bands at 55 k-points): 14 s on 16 vCPUs (Intel Xeon).", "r²SCAN single point with band energies, 2 runs (18 atoms, 3×3×3 k-mesh): 18 s (bands at 14 k-points) and 20 s (bands at 21 k-points) on 4 vCPUs (Intel Xeon).", "r²SCAN+SOC single point with band energies, 2 runs (18 atoms, 16 k-points): 14 s (bands at 7 k-points) and 53 s (with a search for the band edges over many further k-points) on 16 vCPUs (Intel Xeon).", "Together these used 31 vCPU-minutes."]}}